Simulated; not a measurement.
{"formula": "Rb2YScTe4", "space_group": "P2/m", "property": "point defect", "of": {"defect": "Mg on Y's site"}, "method": {"name": "HSE06 supercell at one k-point, with the atoms held where r²SCAN+rVV10 left them after a search in PBEsol, and corrected for its size", "program": "VASP 6.6.1, with our DFT code for the band gap and the permittivities, and pydefect 0.10.1 for the correction", "known_error": "Only two deep acceptors' levels were checked, which were 0.06 and 0.13 eV deeper than measured; it binds localised holes less deeply than our study in r²SCAN, by up to 2 eV in the widest gaps."}, "notes": ["Charges from +1 to −1 were calculated, in a supercell of 48 atoms whose images lie 9.8 Å apart. There, at one mean-value k-point, away from Γ, VASP relaxed eight defect structures with PBEsol, and then, with r²SCAN+rVV10, the best at each charge that the defect held. A relaxation stops, often at its first step in the second functional, once it is predicted to gain under 4 meV more in the first or 8 meV in the second, and that gain is counted. One that runs out of steps may have up to 50 meV left. The size correction (after Kumagai and Oba) uses a static permittivity of 7.7 to 15.2 by axis.", "Only the nearest neighbours are listed, so longer bonds may be left out.", "A shallow level's depth isn't the hybrid's own, since the model takes its mass and permittivity from the study in r²SCAN.", "The remaining notes are on the crystal's structure and ground state.", "The gap in r²SCAN+rVV10 is typically 20 to 30% too narrow, by our tests.", "With spin–orbit coupling a gap in r²SCAN+rVV10 is usually too narrow, so it needn't be nearer the real one than the gap without."], "values": {"host_band_gap_eV": 1.76, "stable_charges": [0, -1], "further_charges_may_be_stable": true, "transition_levels": [{"charges": "0/-1", "above_valence_band_eV": 0.04, "below_conduction_band_eV": 1.72, "kind": "shallow acceptor"}]}, "structure": {"cell": {"a": 7.622, "b": 4.396, "c": 8.789, "beta": 106.77}, "sites": [["Rb", "1a", 0, 0, 0], ["Rb", "1e", 0.5, 0.5, 0], ["Y", "1f", 0, 0.5, 0.5], ["Sc", "1g", 0.5, 0, 0.5], ["Te", "2m", 0.2433, 0, 0.6993], ["Te", "2n", 0.2786, 0.5, 0.306]], "relaxed_in": "r²SCAN+rVV10", "starting_structure": "a calculated one from the Alexandria database"}, "ground_state": {"method": "r²SCAN+rVV10", "program": "our DFT code", "energy_above_hull_meV_per_atom": 8, "magnetic_order": "none"}, "notes_on_the_results": {"notes": ["VASP then ran HSE06 on two of the defect's structures and on the perfect cell, with the atoms held. Those are the states that were stable in r²SCAN or might become so, and the hybrid hasn't tested any other charge. The valence-band top is the perfect cell's highest level, moved by r²SCAN's step from its k-point to the true top, and the gap of 1.8 eV is HSE06's by our DFT code. These values leave out spin–orbit coupling, which narrows the ground state's gap by 0.29 eV.", "As the Fermi level rises through the gap, the defect's charge goes from 0 to −1. (0/−1) is shallow: no deeper state of its hole was found, and a hydrogen-like model with a calculated band mass of 0.48 free-electron masses binds it by roughly 0.045 eV. No positive state was found to be stable in the gap (but no starting structure put a second hole into the first one's distortion).", "Counting from the valence-band top, the study from r²SCAN+rVV10's energies, in the same gap, has (0/−1) at 0.15 eV. That study's energy at a charge of 0 isn't plain r²SCAN's, whose self-interaction tends to spread a carrier. The trapped hole's energy is taken from its orbital, as calculated in the same structure without that carrier.", "At a charge of −1, it has 6 Te at 3.01 to 3.05 Å, where Y had 6 Te at 3.08 Å."]}, "run_times": {"this_property": ["Our DFT code, r²SCAN single point, 2 runs (8 atoms): 12 s (36 k-points) and 16 s (140 k-points) on 4 vCPUs (Intel Xeon).", "Our DFT code, r²SCAN single point with band energies (8 atoms, 36 k-points, bands at 96 k-points): 5 s on 16 vCPUs (AMD EPYC).", "Our DFT code, r²SCAN single point with band energies, 2 runs (8 atoms): 12 s (36 k-points, bands at 21 k-points) and 15 s (72 k-points, bands at 4 k-points) on 4 vCPUs (Intel Xeon).", "Our DFT code, HSE06 single point with band energies (8 atoms, 48 k-points, bands at 2 k-points): 2.4 min on 16 vCPUs (Intel Xeon).", "Our DFT code, r²SCAN DFPT Γ-point phonons, permittivity and Born charges with their ground state (8 atoms, 80 k-points, further k-points of its own for the field's response): 43 s on 16 vCPUs (AMD EPYC).", "pydefect, finite-size charge corrections, 11 runs: 2 to 5 s each on 4 vCPUs (AMD EPYC), summing to 31 s.", "Its runs, timed or not, include those on the perfect crystal, and the semilocal search for the defect's structures."]}}